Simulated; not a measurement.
{"formula": "ErSi2", "space_group": "P6/mmm", "property": "relaxed structure and ground state", "method": {"name": "revPBE+D3", "program": "our DFT code", "in_general": "The crystal is relaxed with density functional theory in our DFT code, a plane-wave PAW code, using revPBE+D3, with spin. That is revPBE, a GGA functional, with the D3(BJ) correction for dispersion forces. DFT starts from a learned potential's guess (PET-MAD or PET-OMat) where that lies near the starting structure, and from the starting structure too where the guess goes far. A few collinear magnetic orders are tried wherever a moment survives, and the relaxation keeps the starting symmetry unless such an order lowers it. All this is at 0 K, for perfectly ordered crystals, without zero-point energy, spin–orbit coupling or a Hubbard U.", "caveats": ["Holding 4f in the core can leave false steps in formation energy against La and Lu, which keep it in the valence. We haven't measured them in revPBE+D3. A frozen 4f shell overstates the lanthanides' contraction. In our r²SCAN tests against measured cells, insulators' volumes were typically 2% too large with Pr or Nd and 1 to 2% too small with Dy to Tm, against 0.5% too large with Y, La or Lu.", "The real crystal lacks some of its Si. This is the ideal structure, with none missing.", "Our PAW files hold the 4f electrons of Er in the core, as those of a trivalent ion, so its 4f moments and levels are left out unless a method treats that shell by name."]}, "notes": ["Er is calculated as trivalent, with its 4f electrons held in the core, so their moment and levels are left out. Its PAW file is pslibrary's, regenerated by Quantum ESPRESSO 7.5's atomic code with an added f projector that was set by agreement with VASP.", "Holding 4f in the core can leave false steps in formation energy against La and Lu, which keep it in the valence. We haven't measured them in revPBE+D3. A frozen 4f shell overstates the lanthanides' contraction. In our r²SCAN tests against measured cells, insulators' volumes were typically 2% too large with Pr or Nd and 1 to 2% too small with Dy to Tm, against 0.5% too large with Y, La or Lu."], "values": {"volume_Å3_per_atom": 17.66, "density_g_per_cm3": 7.0, "formation_energy_eV_per_atom": -0.616, "band_gap_eV": 0.0, "magnetic_order_without_4f_moments": "none"}, "structure": {"cell": {"a": 4.027, "c": 3.772}, "sites": [["Er", "1a", 0, 0, 0], ["Si", "2d", "1/3", "2/3", 0.5]], "relaxed_in": "revPBE+D3", "starting_structure": "a calculated one from the Materials Project", "before_relaxation": {"space_group": "P6/mmm", "cell": {"a": 4.07, "c": 3.862}, "sites": [["Er", "1a", 0, 0, 0], ["Si", "2d", "1/3", "2/3", 0.5]]}}, "notes_on_the_results": {"notes": ["Relaxed ErSi₂: space group P6/mmm, 3 atoms in the primitive cell, 17.66 Å³ per atom, 7.00 g/cm³", "Neighbours: Er has 12 Si at 2.99 Å. Si has 3 Si at 2.33 Å and 6 Er at 2.99 Å. The shortest Er–Er distance is 3.77 Å.", "Formation energy: −0.616 eV per atom, from hcp Er (space group P6_3/mmc) and Si (space group Fd-3m).", "Magnetism: no moments. No lower state came from starting with parallel or opposed spins. Er's 4f moment is left out, since its 4f electrons are held in the core.", "Band gap (revPBE+D3): none, so it is a metal. The density of states at the Fermi level, averaged over about 0.1 eV, is 0.62 per eV per atom."]}, "run_times": {"this_calculation": ["The learned potential PET-OMat, first guess at the structure, which DFT may not use (3 atoms): 8 s on 4 vCPUs (AMD EPYC).", "Our DFT code, revPBE+D3 single point, 9 runs: from 1 s (3 atoms, 10×10×10 k-mesh, light settings) to 11 s (3 atoms, 810 k-points, spin-polarised, light settings) on 4 vCPUs, summing to 55 s.", "Our DFT code, revPBE+D3 relaxation, 2 runs (3 atoms): 25 s (810 k-points, 6 steps) and 57 s (5,202 k-points, 5 steps) on 4 vCPUs (Intel Xeon).", "Our DFT code, revPBE+D3 single point with band energies (3 atoms, 1,100 k-points, bands at 288 k-points): 4 s on 4 vCPUs (Intel Xeon).", "s-dftd3, D3 dispersion energies at several volumes (3 atoms): 2 s on 4 vCPUs (AMD EPYC).", "Together these used 10 vCPU-minutes."]}}